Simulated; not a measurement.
{"formula": "Mg4CuAg3", "space_group": "P4/mmm", "property": "plasma frequency and Fermi velocity", "method": {"name": "r²SCAN", "program": "The DFT code and BoltzTraP2 26.3.1", "known_error": "In our tests on 28 metals, its plasma frequencies missed the measured ones by 13% in the median and were mostly too high, most of all in the magnets Fe and FeSn, at 1.7 and 2.6 times the measured."}, "notes": ["BoltzTraP2 interpolated the bands from 900 irreducible k-points. The sums over the Fermi surface are at 300 K, without spin–orbit coupling. The plasma frequency is Drude's, unscreened. All electrons are taken to have one mean free path λ, which isn't calculated. Correlations that make electrons heavier are left out."], "structure": {"cell": {"a": 3.245, "c": 13.159}, "sites": [["Mg", "2g", 0, 0, 0.1142], ["Mg", "2g", 0, 0, 0.3711], ["Cu", "1c", 0.5, 0.5, 0], ["Ag", "1d", 0.5, 0.5, 0.5], ["Ag", "2h", 0.5, 0.5, 0.2421]], "relaxed_in": "r²SCAN", "starting_structure": "a calculated one from the Alexandria database"}, "values": {"plasma_frequency_eV": 8.08, "rms_fermi_velocity_1e5_m_per_s": 12.6, "resistivity_times_mean_free_path_1e-16_ohm_m2": 9.8, "lowest_plasma_frequency_eV": 7.98, "highest_plasma_frequency_eV": 8.13, "resistivity_times_mean_free_path_along_best_axis_1e-16_ohm_m2": 9.44, "resistivity_times_mean_free_path_along_worst_axis_1e-16_ohm_m2": 10.6}, "ground_state": {"method": "r²SCAN", "program": "dft", "energy_above_hull_meV_per_atom": 18, "magnetic_order": "none"}, "notes_on_the_results": {"notes": ["The plasma frequency is 8.13 eV in the ab plane and 7.98 along c, with a root mean square of 8.08. On their own k-mesh, these sums have 0.27 states per eV and atom at the Fermi level.", "The resistivity times λ is 9.44 × 10⁻¹⁶ Ω m² in the ab plane and 10.6 along c, with a harmonic mean of 9.80."]}, "run_times": {"this_property": ["r²SCAN single point with band energies, 2 runs (8 atoms, 288 k-points): 15 s (bands at 70 k-points) and 22 s (bands at 156 k-points) on 4 vCPUs (AMD EPYC).", "r²SCAN single point with band energies, 5 runs (8 atoms, 288 k-points): from 8 s (bands at 360 k-points) to 15 s (bands at 320 k-points) on 16 vCPUs (AMD EPYC), summing to 60 s.", "BoltzTraP2, band interpolation and Boltzmann transport, 4 runs (8 atoms, 7 bands): from 13 s (70 irreducible k-points) to 17 s (900 irreducible k-points) on 4 vCPUs (Intel Xeon), summing to 58 s.", "Together these used 22 vCPU-minutes."]}}